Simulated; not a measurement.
{"formula": "Ba2Ge2Si", "space_group": "C2/m", "property": "Bader charges", "method": {"name": "r²SCAN, with Bader's analysis of the density", "program": "our DFT code", "known_error": "In our tests on over 100 crystals, our DFT code's and VASP's mean charges of an element differed by 0.01 e in the median, and by about 0.3 e at most, in perchlorates, where our DFT code's match a calculation with all the electrons."}, "notes": ["Sites are numbered by element in the order of the structure's list, and are given only where an element's atoms differ by 0.05 e or more.", "A Bader charge is not an oxidation state: in a salt it's usually smaller, and in an alloy it also counts how the atoms share the space.", "Our own script averages the atoms' charges, and gives any maximum of the density on a bond between two like atoms of a non-metal or metalloid to those atoms.", "Electrons between the atoms, as in an electride, count as an atom's unless the density has a maximum there."], "structure": {"cell": {"a": 12.228, "b": 4.567, "c": 11.311, "beta": 108.28}, "sites": [["Ba", "4i", 0.0916, 0, 0.4072], ["Ba", "4i", 0.2969, 0, 0.8587], ["Ge", "4i", 0.0324, 0, 0.9039], ["Ge", "4i", 0.3681, 0, 0.3547], ["Si", "4i", 0.4286, 0, 0.1769]], "relaxed_in": "r²SCAN", "starting_structure": "a calculated one from the Alexandria database"}, "values": {"mean_charges_e": {"Ba": 1.2, "Ge": -0.96, "Si": -0.48}, "charges_of_unlike_sites_e": {"Ba1": 1.17, "Ba2": 1.23, "Ge1": -0.69, "Ge2": -1.24}, "mean_basin_volumes_Å3": {"Ba": 29.6, "Ge": 32.4, "Si": 25.9}}, "ground_state": {"method": "r²SCAN", "program": "our DFT code", "energy_above_hull_meV_per_atom": 66, "magnetic_order": "none"}, "run_times": {"this_property": ["Our DFT code, r²SCAN single point with Bader charges (10 atoms, 288 k-points): 16 s on 16 vCPUs (AMD EPYC)."]}}